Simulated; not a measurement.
{"formula": "Y2TiO5", "space_group": "Pnma", "property": "point defect", "of": {"defect": "Y on Ti's site"}, "method": {"name": "r²SCAN supercell at one k-point, searched from several starting structures in PBEsol, corrected for its size, and set against HSE06's band edges", "program": "VASP 6.6.1, with our DFT code for the band edges and the permittivity, and pydefect 0.10.1 for the correction", "known_error": "This sort of defect wasn't checked systematically, but donors' levels deeper than 0.1 eV were 0.4 eV from measured ones on average, and anion vacancies' 0.6 eV, and localised holes were up to 0.8 eV too deep; formation energies were 0.5 eV off for Schottky and Frenkel pairs, nearly all in halides, and a like calculation of neutral oxygen vacancies was 0.8 eV off."}, "notes": ["Charges from +3 to −1 were calculated, in a supercell of 96 atoms whose images lie 10.3 Å apart. There, at one mean-value k-point, away from Γ, VASP relaxed 13 defect structures with PBEsol, and then, with r²SCAN, the best at each charge that the defect held. A relaxation stops, often at its first step in the second functional, once it is predicted to gain under 4 meV more in the first or 8 meV in the second, and that gain is counted. One that runs out of steps may have up to 50 meV left. The size correction (after Kumagai and Oba) uses a static permittivity of 12.9 to 17.0 by axis.", "The remaining notes are on the crystal's structure and ground state.", "In a wide-gap oxide of Ti, V, Nb, Ta, Mo or W, the gap in r²SCAN is typically 0 to 15% below the measured edge of absorption, by our tests."], "caution": "Some of these results are doubtful; see the notes after them.", "values": {"host_band_gap_eV": 5.19, "stable_charges": null, "transition_levels": [{"charges": "+2/+1", "above_valence_band_eV": null, "below_conduction_band_eV": null}, {"charges": "+1/0", "above_valence_band_eV": null, "below_conduction_band_eV": null}, {"charges": "0/-1", "above_valence_band_eV": 1.16, "below_conduction_band_eV": 4.03, "kind": "hole localised at the defect"}], "formation_energy_with_fermi_level_at_valence_band_top_eV": {"+2": 1.66, "+1": null, "0": 2.56, "-1": 3.72}, "formation_energy_with_fermi_level_in_mid_gap_eV": 1.13, "growth_for_these_energies": {"favours_the_defect": "most", "chemical_potentials_from_elements_at_0_K_eV": {"Y": -8.03, "Ti": -8.38}, "in_equilibrium_with": ["O₂ gas at 1000 K and 1 bar", "solid Y₂O₃ from the Materials Project"]}, "opposite_growth": {"chemical_potentials_from_elements_at_0_K_eV": {"Y": -2.75, "Ti": -0.9}, "in_equilibrium_with": ["solid TiO from the Materials Project", "solid Y₃Ti₄O₁₂ (structure by analogy)"], "adds_to_formation_energy_eV": 2.2}, "unpaired_electrons": {"+2": 1, "+1": 0, "0": 1, "-1": 0}, "capture_of_a_carrier": {"charge_before": 0, "captures": "electron", "zero_phonon_line_eV": 4.02, "relaxation_energy_eV": 1.34, "mean_phonon_energy_meV": 52, "huang_rhys_factor": 25.8, "classical_barrier_to_nonradiative_capture_eV": 1.34, "emission_peak_if_radiative_eV": 2.68, "emission_width_at_300_K_eV": 0.71}}, "structure": {"cell": {"a": 10.34, "b": 3.687, "c": 11.242}, "sites": [["Y", "4c", 0.1158, 0.25, 0.2232], ["Y", "4c", 0.1363, 0.25, 0.5563], ["Ti", "4c", 0.1735, 0.25, 0.8809], ["O", "4c", 0.0063, 0.25, 0.846], ["O", "4c", 0.2248, 0.25, 0.0429], ["O", "4c", 0.256, 0.25, 0.7299], ["O", "4c", 0.2653, 0.25, 0.3836], ["O", "4c", 0.4944, 0.25, 0.1052]], "relaxed_in": "r²SCAN", "starting_structure": "a calculated one from the Materials Project"}, "ground_state": {"method": "r²SCAN", "program": "our DFT code", "energy_above_hull_meV_per_atom": 0, "magnetic_order": "none"}, "notes_on_the_results": {"notes": ["Aligned by the mean electrostatic potential, HSE06's valence-band top lies 0.74 eV below r²SCAN's, and its conduction-band bottom 0.60 eV above r²SCAN's, whose gap is 3.85 eV with the supercell's settings. Unless it is said below, a deep level stays put while those edges move, so its depth changes by that edge's shift.", "The charges' crossing (+2/−1) lies 0.69 eV above the valence-band top. At the level (0/−1) the hole is localised on a pair of O that were 2.74 Å apart. Its energy is taken from the orbital that it empties, in the distorted cell with that orbital filled, since r²SCAN would spread it out, and moves with the valence-band top from r²SCAN to HSE06.", "At a charge of −1, it has 5 O at 2.04 to 2.16 Å, where Ti had 5 O at 1.77 to 1.95 Å. At a charge of +2, with one unpaired electron and 55% of the atoms' spin on two O, it has 5 O at 2.02 to 2.29 Å, where Ti had 5 O at 1.77 to 1.95 Å, and lies 1.0 Å off the site, and one O atom has moved 1.3 Å off its site. At a charge of 0 the defect has the localised hole. It is shared by two O, which close from 2.74 to 2.39 Å and hold 53% and 24% of its orbital.", "At a charge of 0 the defect can capture an electron from the conduction-band bottom, which frees 4.02 eV. The atoms then move, by 3.0 amu^½ Å in mass-weighted distance, and give 1.34 eV to phonons, so the emission peaks at 2.68 eV. Of that relaxation, 0.30 eV is the correction for the cell's size, mostly for the ions' polarisation beyond it. The motion and its forces are only those within the cell. By the forces that set off that motion, the phonons' mean energy is 52 meV, and so the Huang–Rhys factor is 26. That makes the band 0.62 eV wide at half its height in the cold, and 0.71 eV at 300 K. The two states' parabolas cross 1.3 eV up, which is the classical barrier to capture without light. Any error in HSE06's gap passes into these energies. Stiff modes rule the phonons' mean energy, so the Huang–Rhys factor is a lower bound. The electron is taken from its band's edge, though by this method it first traps itself in this crystal, by 0.62 eV, which would lower the zero-phonon line by as much. In our tests in GaN, this method's emission peaks were 0.15 to 0.9 eV too low.", "The closed shell at a charge of +1 came out unstable beside a stable open one, from whose structure it wasn't started. So a lower form or spin of it may have been missed, and its energy and levels aren't settled. By this method a hole also traps itself in the perfect crystal, by 0.65 eV, so no more than the rest of its depth binds it to the defect.", "These numbers aren't settled, and are only for information. The charges that came out stable are +2, 0 and −1. With the Fermi level at the valence-band top, the formation energy came out at 2.34 eV at a charge of +1. Counted from the valence-band top, the runs put the level (+2/0) at 0.45 eV.", "O₂ is taken as no richer than at 1000 K and 1 bar, and all else is at 0 K. With the Fermi level less than 1.46 eV below the conduction-band bottom its energy is below zero, so it would form until it had pushed the Fermi level back.", "Its structure at a charge of +1 isn't described here, and may differ by bonds that are broken or made. Only the nearest neighbours are listed, so longer bonds may be left out. Where Y has a partly filled d shell, its levels are less sure, since r²SCAN misplaces such a shell. In such a compound of Ti, HSE06's gap may be too wide as well as too narrow, and the levels' depths err with it. The edges' error also passes into the formation energies of charged states, and of those with a shallow or localised carrier."]}, "run_times": {"this_property": ["Our DFT code, r²SCAN single point (32 atoms, 24 k-points): 18 s on 4 vCPUs (AMD EPYC).", "Our DFT code, HSE06 single point with band energies (32 atoms, 12 k-points, bands at 3 k-points): 1.8 min on 16 vCPUs (AMD EPYC).", "Our DFT code, r²SCAN single point with band energies (32 atoms, 48 k-points, bands at 4 k-points): 40 s on 4 vCPUs (AMD EPYC).", "Our DFT code, r²SCAN DFPT Γ-point phonons, permittivity and Born charges with their ground state (32 atoms, 24 k-points, further k-points of its own for the field's response): 83 s on 16 vCPUs (AMD EPYC).", "pydefect, finite-size charge corrections, 22 runs: 2 to 5 s each on 4 vCPUs, summing to 67 s.", "Its runs, timed or not, include those on the perfect crystal, and any on an element, but not those behind its hull of competing phases."]}}